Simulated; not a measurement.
{"formula": "Sc4RuGa", "space_group": "P4/mmm", "property": "altermagnetism and spin splitting", "method": {"name": "r²SCAN", "program": "dft", "known_error": "Its classing of a given order agreed with a second analysis for all 137 antiferromagnets in our tests, so it is as sure as the calculated order and structure."}, "notes": ["The remaining notes are on the crystal's structure and ground state.", "r²SCAN can give a metal moments that are too large, or that the real one lacks, and can choose the wrong order."], "structure": {"cell": {"a": 3.275, "c": 11.238}, "sites": [["Sc", "2g", 0, 0, 0.3431], ["Sc", "2h", 0.5, 0.5, 0.1339], ["Ru", "1a", 0, 0, 0], ["Ga", "1d", 0.5, 0.5, 0.5]], "relaxed_in": "r²SCAN", "starting_structure": "a calculated one from the Alexandria database"}, "values": {"is_altermagnet": false, "largest_spin_moment_within_a_sphere_μB": 0.44}, "ground_state": {"method": "r²SCAN", "program": "dft", "energy_above_hull_meV_per_atom": 74, "magnetic_order": "antiferromagnetic"}, "notes_on_the_results": {"notes": ["In the calculated order, spins are parallel out to 3.28 Å, and opposed in all of the Sc1–Sc1 pairs at 3.53 Å and in none at 4.63 Å. An element's sites are numbered as they come in the structure. The real crystal's pattern can be another.", "It isn't an altermagnet, since a translation takes one spin's atoms to the other's, which makes the two spins' bands the same at every k-point. None of the orders that were searched is one."]}}